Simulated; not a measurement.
{"formula": "Ni2P2O7", "space_group": "P2_1/c", "property": "refractive index and optical absorption", "method": {"name": "r²SCAN+U by independent particles, moved to HSE06's gap, without excitons, local fields, phonons or spin–orbit coupling", "program": "dft", "known_error": "We have no test on magnets, and in our tests on 54 other crystals with direct gaps over 1.2 eV, it missed the refractive index measured below the gap by 3% on average."}, "notes": ["In a magnet one shift for all transitions is crude, and those within an ion's own shell, which colour many such crystals, are missing.", "The onsets share the error of HSE06's gap. In our tests on 44 magnetic insulators of 3d metals, HSE06 missed the measured gap, mostly an edge of absorption, by 0.7 eV on average, and was usually too wide.", "Coordinates of k are in the reciprocal axes of the conventional cell.", "The remaining notes are on the crystal's structure and ground state.", "In our tests on oxides of divalent Mn or Ni, the gap in r²SCAN with a U was mostly too narrow, by up to 1.8 eV.", "r²SCAN+U can choose the wrong magnetic order, or give one to a crystal that really has none."], "caution": "The crystal's structure or ground state is in some doubt; see the notes after the results.", "values": {"refractive_index_at_long_wavelengths": 1.72, "electronic_permittivity": 2.96, "refractive_index_at_589_nm": 1.74, "refractive_index_at_589_nm_by_polarisation": {"at 38° from c": 1.71, "at 14° from a": 1.74, "along b": 1.76}, "birefringence_at_long_wavelengths": 0.04, "birefringence_at_589_nm": 0.043, "abbe_number": 59, "onset_of_direct_absorption_at_1_per_μm_eV": 5.22, "onset_above_band_gap_eV": 0.25, "onset_of_direct_absorption_at_10_per_μm_eV": 5.91, "direct_absorption_at_589_nm_per_μm": 0, "efficiency_of_an_ideal_solar_cell_0.5_μm_thick_by_direct_absorption_percent": 0.0}, "structure": {"cell": {"a": 6.947, "b": 8.281, "c": 8.991, "beta": 113.72}, "sites": [["Ni", "4e", 0.1937, 0.0589, 0.322], ["Ni", "4e", 0.2696, 0.0744, 0.8911], ["P", "4e", 0.0297, 0.7251, 0.9659], ["P", "4e", 0.4395, 0.7294, 0.2563], ["O", "4e", 0.0243, 0.0883, 0.6581], ["O", "4e", 0.0523, 0.6116, 0.396], ["O", "4e", 0.1217, 0.2357, 0.4495], ["O", "4e", 0.2499, 0.6666, 0.0956], ["O", "4e", 0.3784, 0.2383, 0.2981], ["O", "4e", 0.3824, 0.6122, 0.8073], ["O", "4e", 0.4766, 0.5942, 0.3802]], "relaxed_in": "r²SCAN+U (U = 2.4 eV on Ni)", "starting_structure": "a calculated one from the Materials Project"}, "ground_state": {"method": "r²SCAN+U", "program": "dft", "energy_above_hull_meV_per_atom": 0, "magnetic_order": "ferrimagnetic", "kind_of_order_is_decided_in_this_method": false}, "notes_on_the_results": {"notes": ["Every transition is moved up by 1.24 eV, which makes the least direct gap 5.03 eV, as in HSE06. The band gap in HSE06 is 4.97 eV, and without a phonon or the flip of a spin nothing is absorbed between the two.", "The transition across r²SCAN+U's least direct gap, at a point near k = (0.44, 0.01, −0.28), is forbidden or nearly so: its Kane energy 2|p|²/m is under 0.01 eV. No transition at that point up to 3.0 eV higher has a mean Kane energy of 1 eV.", "Some polarisation reaches 1 per μm at 5.13 eV, and at 5.53 eV all of them do, a spread of 0.40 eV. The first polarisation lies at 37° from a and the last at 16° from a, 37° apart. In between, the strongest absorption falls back to 1.1 per μm, at 5.42 eV.", "Up to 12 eV, the mean ε₂, smoothed, has a peak of 0.95 at 6.8 eV.", "The remaining notes are on the crystal's structure and ground state.", "The magnetic order is undecided, since the lowest states are too close to rank with confidence."]}, "run_times": {"this_property": ["HSE06 single point with band energies (44 atoms, 20 k-points, bands at 7 k-points, spin-polarised): 3.4 min on 32 vCPUs (AMD EPYC).", "r²SCAN+U single point with independent-particle optics, 2 runs (44 atoms, 96 k-points, spin-polarised): 8.8 min (1 k-point for the optics, 109 empty bands) and 76 min (152 empty bands) on 16 vCPUs (AMD EPYC).", "Together these used 24 vCPU-hours."]}}